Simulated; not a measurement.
{"film": "amorphous In–Ga–Zn oxide (In:Ga:Zn = 4:1:1)", "defect": "one added H", "method": "Plane-wave PAW DFT in VASP 6.6.1, with the potentials In_d, Ga_d_GW, Zn, O and H, at 450 eV, in a periodic amorphous cell of about 72 metal atoms, made self-consistent at the one k-point (¼, ¼, ¼). Each run begins with a rough one in PBEsol, which in a charged cell gives a BRMIX warning, as it starts from neutral atoms. Every run is a single point at a structure that r²SCAN relaxed in our DFT code, in a cell that a learned potential had quenched. A defect's structure is a minimum from a search about one site. It needn't be the lowest there, nor its charge the stable one. The cell has one defect for about 100 O, and a uniform background cancels any charge. Its O are matched to the perfect film's by the least movement, which also names any vacant site, and a distance from the defect is from the nearest of that site and its H. r²SCAN and LAK are meta-GGAs, and HSE06 is a screened hybrid. A hyperfine coupling, as ESR or ENDOR sees it, is between the cell's one unpaired electron and a nucleus, with the atoms at rest, scalar relativity and no spin–orbit coupling. It has an isotropic (Fermi contact) part and a dipolar one, and its principal values include both. The core's polarisation is included for O, and left out for the metals. The nuclear g-factors are 5.586 for ¹H, −0.758 for ¹⁷O, 1.231 for ¹¹⁵In, 1.344 for ⁶⁹Ga and 0.350 for ⁶⁷Zn, from PySCF's table. An atom's spin is that within its own sphere, so the atoms' spins add up to less than one, and H's small sphere holds only about 37% of a neutral H atom's. The spread is the share of the atoms over which the spin lies, by the participation ratio of their spins' sizes. The pattern's standard deviation is that in field of all the ESR lines together, resolved splittings included, from the couplings of all the cell's In, Ga and H, taken as those isotopes, over all directions, at a g of 2 and in a much greater field. It isn't one line's width, and where one nucleus gives most of it, ESR may see separate lines. In, Ga and Zn count as bonded to O within 2.65, 2.35 and 2.5 Å, and to H within 2.45, 2.2 and 2.25, and H to O within 1.3. Sites with no such form, which can be most of them, give no value. Two sites that lead to one form count once, and a quantity is over those that have it in all its methods.", "film's_making": "The film is modelled by 7 cubic, periodic and stoichiometric cells of 174 atoms, with no surface and no hydrogen of their own. A learned potential cooled each from a melt, at 10 K/ps from 1,900 to 700 K, at no pressure. 1 more of this film's cells was dropped for beginning to crystallise. r²SCAN relaxed the cells to zero pressure, though a cube keeps a shear stress of about 1 GPa, and aged them: it put a vacancy (neutral, and +2) or a proton at each O, or a hydride beside each metal atom, relaxed, undid that and relaxed again, and kept any form that was over 0.04 eV lower with no O–O or metal–metal bond. A wider search can still find lower ones. A sputtered or ALD film isn't made so, and its structure may differ.", "known_errors": "Such a form is almost never the stable one, and many sites have none. Of about 2,100, 99% lay over the mean of the two neighbouring charges in HSE06, and a neutral H atom by 1.7 to 3.2 eV. In eight small radicals in r²SCAN, each element's largest principal values were on average within 3% of those of PySCF with all electrons. In another, whose spin lies in a p orbital of O, r²SCAN's isotropic part there was 50% too large, and HSE06's 4%. At a Zn with spin in its d shell, the core's term that is left out can exceed the isotropic coupling. In six defects' cells in r²SCAN, four k-points moved the largest isotropic coupling by at most 3%, though in three the gap closed, so a larger cell, which wasn't tried, might not hold the electron so. LAK's and HSE06's values are at r²SCAN's structure, and would differ at their own. No second code has repeated a film.", "lab_check": "Against the largest principal values at ten nuclei, of interstitial Zn in ZnSe, H in CaF₂, muonium in MgO and the radicals ZnH, GaO and InO, HSE06's median miss was 5%, with eight within 30%, which passes our bars of 15% and three quarters. r²SCAN's was 5%, and LAK's 6%. But the only Ga and In among them, in GaO and InO, were 46 and 68% too small in HSE06, 30 and 44% in r²SCAN, and 10 and 12% in LAK. We found no measured coupling of a vacancy, or in a film.", "summary_of": "Hyperfine couplings", "density_g/cm³": 6.37, "cells": 4, "the standard deviation of the whole ESR pattern at charge 0 (with a neutral H atom or a hole on O), in mT": {"values": 5, "how_many_of_those_are_of_a_form_that": {"relaxes to another structure in HSE06, and ionises": 4}, "mean": {"r²SCAN": 27.8, "LAK": 26.9, "HSE06": 28.2}, "standard_deviation": {"r²SCAN": 12.8, "LAK": 11.5, "HSE06": 12.0}, "least": {"r²SCAN": 16.7, "LAK": 16.7, "HSE06": 17.4}}, "¹H's isotropic coupling at an H that isn't a hydroxyl's at charge 0 (with a neutral H atom or a hole on O), in MHz": {"values": 5, "how_many_of_those_are_of_a_form_that": {"relaxes to another structure in HSE06, and ionises": 4}, "mean": {"r²SCAN": 972, "LAK": 966, "HSE06": 1015}, "standard_deviation": {"r²SCAN": 118, "LAK": 122, "HSE06": 109}}, "⁶⁷Zn's isotropic coupling at the metal with the most spin at charge 0 (with a neutral H atom or a hole on O), in MHz": {"values": 4, "how_many_of_those_are_of_a_form_that": {"relaxes to another structure in HSE06, and ionises": 3}, "mean": {"r²SCAN": -40, "LAK": -40, "HSE06": -36}, "standard_deviation": {"r²SCAN": 44, "LAK": 44, "HSE06": 46}, "most": {"r²SCAN": 22, "LAK": 22, "HSE06": 29}}}